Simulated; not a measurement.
{"formula": "C6H6ClNO2", "space_group": "P2_1/c", "property": "relaxed structure and formation energy", "method": {"name": "r²SCAN+rVV10", "program": "dft", "known_error": "On molecular and organic crystals with hydrogen in our tests, none with a Hubbard U, it put 14 formation energies 0.1 eV per atom below their measured enthalpies, and made volumes 5% too small, on average. Its competing phases and elements may have used any of our builds. Put on one zero, their energies agreed within 0.13 meV per atom in nine of ten, but about one magnetic run in fifty ended in another state."}, "notes": ["The hull is built from a list of measured and predicted phases of these elements, in the same method. Most of those were relaxed by a learned potential and then loosely by DFT, which in a few left the potential's cell as it was.", "The formation energy leaves out zero-point energy, which matters with so much hydrogen, and in our tests those of compounds rich in N–H bonds lay 0.06 to 0.19 eV per atom below their measured enthalpies.", "The cohesive energy is relative to free atoms, and not to free molecules.", "An organic compound can lie far above the hull and still keep, since its bonds change only over high barriers.", "The groups are judged by their atoms' distances, and leave out bonds to metals.", "A label such as C1 counts that element's sites, in the structure's order.", "The formation energy is relative to graphite, H₂ molecules, O₂ molecules, N₂ molecules and Cl₂ molecules.", "In a crystal of molecules, the gap in r²SCAN+rVV10 was typically 35 to 45% narrower than by G₀W₀ in our tests."], "values": {"formation_energy_eV_per_atom": -0.245, "energy_above_hull_meV_per_atom": 350, "cohesive_energy_eV_per_atom": 4.75, "band_gap_eV": 2.79, "gap_is_direct": true, "least_direct_gap_eV": 2.79, "density_g_per_cm3": 1.62, "volume_Å3_per_atom": 10.21, "magnetic_order": "none", "covalent_groups_of_non_metals_per_formula_unit": {"C6H6ClNO2": 1}, "dimensions_of_bonding": 0, "is_polar": false, "nearest_neighbours_Å": {"H–N": 1.04, "C–H": 1.08, "C–O": 1.24, "C–N": 1.34, "C–C": 1.39, "C–Cl": 1.71}, "neighbours": {"C1": "1 H at 1.10 Å, 1 O at 1.24 Å and 1 C at 1.42 Å (O–C–C 122°)", "C2": "1 N at 1.38 Å and 2 C at 1.41 and 1.42 Å", "C3": "1 H at 1.08 Å, 1 N at 1.34 Å and 1 C at 1.39 Å (N–C–C 108°)", "C4": "1 O at 1.35 Å and 2 C at 1.40 and 1.41 Å", "C5": "2 C at 1.39 and 1.40 Å (108° apart) and 1 Cl at 1.71 Å", "C6": "3 H at 1.09 Å and 1 O at 1.44 Å", "H1": "1 N at 1.04 Å, facing 1 O at 1.68 Å (N–H···O 170°)", "H2, H3, H4, H5 and H6": "1 C at 1.08 to 1.10 Å", "O1": "1 C at 1.24 Å", "O2": "2 C at 1.35 and 1.44 Å (113° apart)", "N": "1 H at 1.04 Å and 2 C at 1.34 and 1.38 Å (C–N–C 110°)", "Cl": "1 C at 1.71 Å"}, "lowest_mixture_of_other_formulas": [{"formula": "NH4Cl", "space_group": "P-43m", "share_of_atoms": 0.375, "formation_energy_eV_per_atom": -0.706, "structure_is_from": "the Materials Project"}, {"formula": "C", "share_of_atoms": 0.344}, {"formula": "H2O", "space_group": "R-3", "share_of_atoms": 0.188, "formation_energy_eV_per_atom": -1.067, "structure_is_from": "the Materials Project"}, {"formula": "CO2", "space_group": "Pa-3", "share_of_atoms": 0.094, "formation_energy_eV_per_atom": -1.384, "structure_is_from": "the Materials Project"}], "energy_above_that_mixture_meV_per_atom": 350}, "measured": ["The calculation began from the structure of COD 7117531 (doi:10.1039/C5cc03867G).", "Measured: volume 11.17 Å³/atom (298 K, diffraction)."], "structure": {"cell": {"a": 11.907, "b": 6.604, "c": 8.311, "beta": 90.04}, "sites": [["C", "4e", 0.0893, 0.1402, 0.338], ["C", "4e", 0.1466, 0.0053, 0.4422], ["C", "4e", 0.1969, 0.7063, 0.5428], ["C", "4e", 0.2352, 0.0407, 0.5504], ["C", "4e", 0.2672, 0.6487, 0.1111], ["C", "4e", 0.3861, 0.2395, 0.0117], ["H", "4e", 0.065, 0.7306, 0.3724], ["H", "4e", 0.1095, 0.1978, 0.8494], ["H", "4e", 0.1952, 0.5446, 0.5617], ["H", "4e", 0.3765, 0.241, 0.881], ["H", "4e", 0.4131, 0.0904, 0.052], ["H", "4e", 0.447, 0.1458, 0.5486], ["O", "4e", 0.0205, 0.0813, 0.2365], ["O", "4e", 0.279, 0.2242, 0.5868], ["N", "4e", 0.1259, 0.6995, 0.9425], ["Cl", "4e", 0.3773, 0.6982, 0.2383]], "relaxed_in": "r²SCAN+rVV10", "before_relaxation": {"source": "a measured one from the Crystallography Open Database", "space_group": "P2_1/c", "cell": {"a": 12.132, "b": 6.733, "c": 8.752, "beta": 91.33}, "sites": [["C", "4e", 0.091, 0.137, 0.3324], ["C", "4e", 0.1484, 0.005, 0.434], ["C", "4e", 0.1947, 0.7155, 0.5373], ["C", "4e", 0.2346, 0.04, 0.5381], ["C", "4e", 0.2636, 0.6429, 0.101], ["C", "4e", 0.3839, 0.2442, 0.0112], ["H", "4e", 0.081, 0.75, 0.383], ["H", "4e", 0.1074, 0.2283, 0.8376], ["H", "4e", 0.1958, 0.5804, 0.5595], ["H", "4e", 0.3792, 0.2467, 0.9016], ["H", "4e", 0.4109, 0.117, 0.0447], ["H", "4e", 0.4335, 0.1538, 0.5467], ["O", "4e", 0.0209, 0.0812, 0.2385], ["O", "4e", 0.2776, 0.2223, 0.5714], ["N", "4e", 0.1261, 0.6943, 0.9383], ["Cl", "4e", 0.3687, 0.6902, 0.2314]]}}, "notes_on_the_results": {"notes": ["DFT reaches this structure both by itself and after a learned potential has taken the relaxation's first steps. No distortion of lower symmetry was looked for, except any that an order of spins or orbitals brings, so the crystal may be unstable against one.", "Its volume ends 9% smaller than in the measured structure from which it began. The calculation leaves out thermal and zero-point expansion.", "The strongest bonds, judged by their lengths, form separate C₆H₆O₂NCl groups, and the shortest contact between those is H–O at 1.68 Å. Between atoms other than H it is O–N at 2.71 Å.", "Another structure of this formula, a measured one (COD 2200033) in space group P2_1/m, made of separate Cl and C₆H₆O₂N groups, lies 153 meV per atom below the crystal. That structure has a formation energy of −0.398 eV per atom and 10.5 Å³ per atom, and is listed with 32 atoms in its primitive cell. On its own mesh of k-points, that structure's gap is 2.8 eV in r²SCAN+rVV10.", "The relaxed crystal is itself among the listed phases, and the Materials Project or the COD lists a sample in its space group.", "No moments survive from a start with parallel spins.", "The band gap is direct, at the zone-boundary point k = (0.5, 0, 0). The conduction bands are as low at Γ, to within 0.01 eV. Here k is in the reciprocal axes of the conventional cell."]}, "run_times": {"relaxation_and_ground_state": ["The learned potential PET-MAD, first guess at the structure, which DFT may not use (64 atoms): 40 s on 4 vCPUs (AMD EPYC).", "r²SCAN+rVV10 single point, 2 runs (64 atoms, 18 k-points, spin-polarised): 24 s each on 16 vCPUs (Intel Xeon).", "r²SCAN+rVV10 relaxation, 5 runs (64 atoms): from 16 s (18 k-points, 2 steps) to 68 s (18 k-points, 14 steps) on 16 vCPUs (Intel Xeon), summing to 2.7 min.", "r²SCAN+rVV10 single point with band energies, 2 runs (64 atoms, 18 k-points): 13 s (bands at 10 k-points) and 34 s (bands at 45 k-points) on 16 vCPUs (Intel Xeon).", "Together these used 71 vCPU-minutes."]}}